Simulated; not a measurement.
{"series": "Wet etching by HF, with 4 further water molecules: Si–OSiH₃, with OH or F on the centre", "what_changes": "the number of F groups on the centre", "about": "These values are gathered from the members' own records, and the series may have further members that aren't given here. A pair of members is compared in the methods that have both. The methods disagree on it if two put it in opposite orders, each by more than any stated margin, and it's otherwise too close to tell if one is within that margin. Signs are counted likewise. A percentage is null where the mean size is within the margin. Agreement between methods doesn't show that they're right.", "quantities": [{"quantity": "the free-energy barrier at 25 °C, in kJ/mol, as the largest rise from the separate reactants, their complex or an intermediate", "methods_and_checks": ["Each cluster is a free molecule, whose name gives the bond that breaks after a dash, or as atoms 1 and 2 of its SMILES, and one step's rate isn't a film's etch rate. The functionals' values are def2-TZVPD single points by PySCF 2.15.1, in SMD water unless another continuum is named, on B3LYP-D4's structures, which a learned potential proposed, and with B3LYP-D4's vibrations. Any CCSD(T) is Psi4 1.11's DLPNO, with MP2's correction to the basis limit and ωB97M-V's solvation. The separate reactants are the cluster alone, and the etchant with its waters, each at 1 mol/L but for water, which is pure. Every method's barrier is along the path whose top is the lowest found by ωB97M-V, though it may start from a minimum beside that path, and every method's highest free energy is on that same path, which needn't be the lowest by the other methods. These calculations missed their check against measurements. ωB97M-V's barriers are 13 kJ/mol (17%) off on average for molecules in water, and order 49 of 53 clearly different pairs rightly, but its differences are about as far off as the measured ones are large. Against films' etch rates it's 27 kJ/mol (30%) off for Si, Ge and their compounds, and 44 (54%) too low for metals' oxides. It orders only 24 of 35 clear pairs of films rightly, and wrongly makes nitride faster than silica in dilute HF, and Ge slower than Si in H₂O₂."], "members": [{"member": "Si(OH)₃–OSiH₃", "note": "Associative.", "ωB97M-V": 58.1, "PBE0-D3(BJ)": 56.9, "r²SCAN-D4": 48.5, "LC-ωPBE-D3(BJ)": 60.3, "ωB97M-V in C-PCM": 69.6}, {"member": "Si(OH)₂F–OSiH₃", "note": "Associative.", "ωB97M-V": 38.6, "PBE0-D3(BJ)": 41.3, "r²SCAN-D4": 32.4, "LC-ωPBE-D3(BJ)": 42.6, "CCSD(T)": 48.7, "ωB97M-V in C-PCM": 49.6}, {"member": "SiF₃–OSiH₃", "note": "Associative.", "ωB97M-V": 26.6, "PBE0-D3(BJ)": 28.4, "r²SCAN-D4": 25.5, "LC-ωPBE-D3(BJ)": 27.9, "CCSD(T)": 30.0, "ωB97M-V in C-PCM": 35.2}], "agreement": {"margin": 4.0, "all methods": {"on_each_member's_sign": {"agree": 3, "disagree": 0}, "on_each_pair's_order": {"agree": 3, "disagree": 0}}, "PBE0-D3(BJ) against ωB97M-V": {"on_each_member's_sign": {"agree": 3, "disagree": 0}, "on_each_pair's_order": {"agree": 3, "disagree": 0}, "mean_difference": 1.1, "mean_absolute_difference_as_percent_of_the_mean_size": 4.6, "mean_absolute_difference_in_changes_between_members_as_percent_of_their_mean_size": 12.4}, "r²SCAN-D4 against ωB97M-V": {"on_each_member's_sign": {"agree": 3, "disagree": 0}, "on_each_pair's_order": {"agree": 3, "disagree": 0}, "mean_difference": -5.63, "mean_absolute_difference_as_percent_of_the_mean_size": 13.7, "mean_absolute_difference_in_changes_between_members_as_percent_of_their_mean_size": 27.0}, "LC-ωPBE-D3(BJ) against ωB97M-V": {"on_each_member's_sign": {"agree": 3, "disagree": 0}, "on_each_pair's_order": {"agree": 3, "disagree": 0}, "mean_difference": 2.5, "mean_absolute_difference_as_percent_of_the_mean_size": 6.1, "mean_absolute_difference_in_changes_between_members_as_percent_of_their_mean_size": 8.6}, "ωB97M-V in C-PCM against ωB97M-V": {"on_each_member's_sign": {"agree": 3, "disagree": 0}, "on_each_pair's_order": {"agree": 3, "disagree": 0}, "mean_difference": 10.4, "mean_absolute_difference_as_percent_of_the_mean_size": 25.2, "mean_absolute_difference_in_changes_between_members_as_percent_of_their_mean_size": 9.2}, "CCSD(T) against ωB97M-V": {"on_each_member's_sign": {"agree": 2, "disagree": 0}, "on_each_pair's_order": {"agree": 1, "disagree": 0}, "mean_difference": 6.75, "mean_absolute_difference_as_percent_of_the_mean_size": 20.7, "mean_absolute_difference_in_changes_between_members_as_percent_of_their_mean_size": 55.8}}}, {"quantity": "the path's highest free energy above the separate reactants at 25 °C, in kJ/mol", "methods_and_checks": ["Each cluster is a free molecule, whose name gives the bond that breaks after a dash, or as atoms 1 and 2 of its SMILES, and one step's rate isn't a film's etch rate. The functionals' values are def2-TZVPD single points by PySCF 2.15.1, in SMD water unless another continuum is named, on B3LYP-D4's structures, which a learned potential proposed, and with B3LYP-D4's vibrations. Any CCSD(T) is Psi4 1.11's DLPNO, with MP2's correction to the basis limit and ωB97M-V's solvation. The separate reactants are the cluster alone, and the etchant with its waters, each at 1 mol/L but for water, which is pure. Every method's barrier is along the path whose top is the lowest found by ωB97M-V, though it may start from a minimum beside that path, and every method's highest free energy is on that same path, which needn't be the lowest by the other methods. These calculations missed their check against measurements. ωB97M-V's barriers are 13 kJ/mol (17%) off on average for molecules in water, and order 49 of 53 clearly different pairs rightly, but its differences are about as far off as the measured ones are large. Against films' etch rates it's 27 kJ/mol (30%) off for Si, Ge and their compounds, and 44 (54%) too low for metals' oxides. It orders only 24 of 35 clear pairs of films rightly, and wrongly makes nitride faster than silica in dilute HF, and Ge slower than Si in H₂O₂."], "members": [{"member": "Si(OH)₃–OSiH₃", "ωB97M-V": 58.1, "PBE0-D3(BJ)": 56.9, "r²SCAN-D4": 48.5, "LC-ωPBE-D3(BJ)": 60.3, "ωB97M-V in C-PCM": 69.6}, {"member": "Si(OH)₂F–OSiH₃", "ωB97M-V": 38.6, "PBE0-D3(BJ)": 41.3, "r²SCAN-D4": 32.4, "LC-ωPBE-D3(BJ)": 42.6, "CCSD(T)": 48.7, "ωB97M-V in C-PCM": 49.6}, {"member": "SiF₃–OSiH₃", "ωB97M-V": 25.5, "PBE0-D3(BJ)": 28.4, "r²SCAN-D4": 21.2, "LC-ωPBE-D3(BJ)": 27.2, "CCSD(T)": 30.0, "ωB97M-V in C-PCM": 35.2}], "agreement": {"margin": 4.0, "all methods": {"on_each_member's_sign": {"agree": 3, "disagree": 0}, "on_each_pair's_order": {"agree": 3, "disagree": 0}}, "PBE0-D3(BJ) against ωB97M-V": {"on_each_member's_sign": {"agree": 3, "disagree": 0}, "on_each_pair's_order": {"agree": 3, "disagree": 0}, "mean_difference": 1.47, "mean_absolute_difference_as_percent_of_the_mean_size": 5.6, "mean_absolute_difference_in_changes_between_members_as_percent_of_their_mean_size": 12.6}, "r²SCAN-D4 against ωB97M-V": {"on_each_member's_sign": {"agree": 3, "disagree": 0}, "on_each_pair's_order": {"agree": 3, "disagree": 0}, "mean_difference": -6.7, "mean_absolute_difference_as_percent_of_the_mean_size": 16.4, "mean_absolute_difference_in_changes_between_members_as_percent_of_their_mean_size": 16.3}, "LC-ωPBE-D3(BJ) against ωB97M-V": {"on_each_member's_sign": {"agree": 3, "disagree": 0}, "on_each_pair's_order": {"agree": 3, "disagree": 0}, "mean_difference": 2.63, "mean_absolute_difference_as_percent_of_the_mean_size": 6.5, "mean_absolute_difference_in_changes_between_members_as_percent_of_their_mean_size": 7.1}, "ωB97M-V in C-PCM against ωB97M-V": {"on_each_member's_sign": {"agree": 3, "disagree": 0}, "on_each_pair's_order": {"agree": 3, "disagree": 0}, "mean_difference": 10.7, "mean_absolute_difference_as_percent_of_the_mean_size": 26.4, "mean_absolute_difference_in_changes_between_members_as_percent_of_their_mean_size": 5.5}, "CCSD(T) against ωB97M-V": {"on_each_member's_sign": {"agree": 2, "disagree": 0}, "on_each_pair's_order": {"agree": 1, "disagree": 0}, "mean_difference": 7.3, "mean_absolute_difference_as_percent_of_the_mean_size": 22.8, "mean_absolute_difference_in_changes_between_members_as_percent_of_their_mean_size": 42.7}}}, {"quantity": "the free energy of the whole reaction with the neutral reagent, between separate molecules with no explicit water at 25 °C, in kJ/mol", "methods_and_checks": ["Each cluster is a free molecule, whose name gives the bond that breaks after a dash, or as atoms 1 and 2 of its SMILES, and one step's rate isn't a film's etch rate. The functionals' values are def2-TZVPD single points by PySCF 2.15.1, in SMD water unless another continuum is named, on B3LYP-D4's structures, which a learned potential proposed, and with B3LYP-D4's vibrations. Any CCSD(T) is Psi4 1.11's DLPNO, with MP2's correction to the basis limit and ωB97M-V's solvation. The separate reactants are the cluster alone, and the etchant with its waters, each at 1 mol/L but for water, which is pure.", "Against eight measured equilibria, ωB97M-V's net reactions are 28 kJ/mol (109%) too favourable for the four in which HF replaces a borate's OH, and 6 (47%) off on average for the rest.", "Against the NBS tables (Wagman et al., J. Phys. Chem. Ref. Data 11, Suppl. 2, 1982), ωB97M-V in SMD hydrates a lone HF 14 kJ/mol (43%) too weakly, and a water 4 kJ/mol (16%) too strongly, which by itself makes the side with HF too high."], "members": [{"member": "Si(OH)₃–OSiH₃", "ωB97M-V": -29.5, "PBE0-D3(BJ)": -27.8, "r²SCAN-D4": -32.4, "LC-ωPBE-D3(BJ)": -26.5, "CCSD(T)": -28.0, "ωB97M-V in C-PCM": -26.4}, {"member": "Si(OH)₂F–OSiH₃", "ωB97M-V": -25.3, "PBE0-D3(BJ)": -23.9, "r²SCAN-D4": -28.9, "LC-ωPBE-D3(BJ)": -22.0, "CCSD(T)": -24.2, "ωB97M-V in C-PCM": -21.9}, {"member": "Si(OH)F₂–OSiH₃", "ωB97M-V": -18.7, "PBE0-D3(BJ)": -17.5, "r²SCAN-D4": -22.7, "LC-ωPBE-D3(BJ)": -14.8, "CCSD(T)": -18.5, "ωB97M-V in C-PCM": -15.3}, {"member": "SiF₃–OSiH₃", "ωB97M-V": -10.3, "PBE0-D3(BJ)": -9.0, "r²SCAN-D4": -14.7, "LC-ωPBE-D3(BJ)": -5.9, "CCSD(T)": -10.4, "ωB97M-V in C-PCM": -7.1}], "agreement": {"margin": 4.0, "all methods": {"on_each_member's_sign": {"agree": 4, "disagree": 0}, "on_each_pair's_order": {"agree": 5, "disagree": 0, "too_close_to_tell": 1}}, "PBE0-D3(BJ) against ωB97M-V": {"on_each_member's_sign": {"agree": 4, "disagree": 0}, "on_each_pair's_order": {"agree": 5, "disagree": 0, "too_close_to_tell": 1}, "mean_difference": 1.4, "mean_absolute_difference_as_percent_of_the_mean_size": 6.7, "mean_absolute_difference_in_changes_between_members_as_percent_of_their_mean_size": 2.5}, "r²SCAN-D4 against ωB97M-V": {"on_each_member's_sign": {"agree": 4, "disagree": 0}, "on_each_pair's_order": {"agree": 5, "disagree": 0, "too_close_to_tell": 1}, "mean_difference": -3.72, "mean_absolute_difference_as_percent_of_the_mean_size": 17.8, "mean_absolute_difference_in_changes_between_members_as_percent_of_their_mean_size": 7.6}, "LC-ωPBE-D3(BJ) against ωB97M-V": {"on_each_member's_sign": {"agree": 4, "disagree": 0}, "on_each_pair's_order": {"agree": 6, "disagree": 0}, "mean_difference": 3.65, "mean_absolute_difference_as_percent_of_the_mean_size": 17.4, "mean_absolute_difference_in_changes_between_members_as_percent_of_their_mean_size": 7.5}, "CCSD(T) against ωB97M-V": {"on_each_member's_sign": {"agree": 4, "disagree": 0}, "on_each_pair's_order": {"agree": 5, "disagree": 0, "too_close_to_tell": 1}, "mean_difference": 0.675, "mean_absolute_difference_as_percent_of_the_mean_size": 3.5, "mean_absolute_difference_in_changes_between_members_as_percent_of_their_mean_size": 8.9}, "ωB97M-V in C-PCM against ωB97M-V": {"on_each_member's_sign": {"agree": 4, "disagree": 0}, "on_each_pair's_order": {"agree": 6, "disagree": 0}, "mean_difference": 3.28, "mean_absolute_difference_as_percent_of_the_mean_size": 15.6, "mean_absolute_difference_in_changes_between_members_as_percent_of_their_mean_size": 1.7}}}]}